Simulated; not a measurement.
{"formula": "Zr5CSb3", "space_group": "P6_3/mcm", "property": "Bader charges", "method": {"name": "r²SCAN, with Bader's analysis of the density", "program": "our DFT code", "known_error": "In our tests on over 100 crystals, our DFT code's and VASP's mean charges of an element differed by 0.01 e in the median, and by about 0.3 e at most, in perchlorates, where our DFT code's match a calculation with all the electrons."}, "notes": ["Sites are numbered by element in the order of the structure's list, and are given only where an element's atoms differ by 0.05 e or more.", "A Bader charge is not an oxidation state: in a salt it's usually smaller, and in an alloy it also counts how the atoms share the space.", "Our own script averages the atoms' charges, and gives any maximum of the density on a bond between two like atoms of a non-metal or metalloid to those atoms.", "Electrons between the atoms, as in an electride, count as an atom's unless the density has a maximum there.", "The values leave out spin–orbit coupling."], "structure": {"cell": {"a": 8.406, "c": 5.871}, "sites": [["Zr", "4d", "1/3", "2/3", 0], ["Zr", "6g", 0.2202, 0, 0.25], ["C", "2b", 0, 0, 0], ["Sb", "6g", 0.5958, 0, 0.25]], "relaxed_in": "r²SCAN", "starting_structure": "a calculated one from the Materials Project"}, "values": {"mean_charges_e": {"Zr": 1.34, "C": -2.0, "Sb": -1.56}, "charges_of_unlike_sites_e": {"Zr1": 1.05, "Zr2": 1.53}, "mean_basin_volumes_Å3": {"Zr": 15.4, "C": 14.2, "Sb": 29.4}}, "ground_state": {"method": "r²SCAN", "program": "our DFT code", "energy_above_hull_meV_per_atom": 0, "magnetic_order": "none"}, "run_times": {"this_property": ["Our DFT code, r²SCAN single point with Bader charges (18 atoms, 324 k-points): 11 s on 16 vCPUs (AMD EPYC)."]}}